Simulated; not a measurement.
{"film": "amorphous In–Zn oxide (In:Zn = 1:2)", "defect": "one added H", "method": "Plane-wave PAW DFT in VASP 6.6.1, with the potentials In_d, Ga_d_GW, Zn, O and H, at 450 eV, in a periodic amorphous cell of about 72 metal atoms, made self-consistent at the one k-point (¼, ¼, ¼). Each run begins with a rough one in PBEsol, which in a charged cell gives a BRMIX warning, as it starts from neutral atoms. Every run is a single point at a structure that r²SCAN relaxed in our DFT code, in a cell that a learned potential had quenched. A defect's structure is a minimum from a search about one site. It needn't be the lowest there, nor its charge the stable one. The cell has one defect for about 100 O, and a uniform background cancels any charge. Its O are matched to the perfect film's by the least movement, which also names any vacant site, and a distance from the defect is from the nearest of that site and its H. r²SCAN and LAK are meta-GGAs, and HSE06 is a screened hybrid. A shift is a core electron's binding energy, as XPS sees it, less its element's mean in the perfect cell. An initial-state shift has no hole, and is that of the depth of r²SCAN's 1s level, for the metals too. A shift with the hole comes from the cost in total energy of taking an electron from one atom's O 1s, In 3d, Ga 2p or Zn 2p shell and out of the cell, while the valence electrons relax, without spin, and the atoms and the other core electrons are held. That cost less the 1s level's depth is set against its mean over eight O, or two atoms of that metal, drawn at random from the perfect cell, and the difference is added to the initial-state shift. A defect's cell is aligned with the perfect one on the levels of the half of the atoms that lie furthest from the defect. The atoms described are any hydroxyl's O, the nearest metal to any H on metal and, where electrons are trapped, the nearby metal or pair of metals whose spheres gain most s electrons in r²SCAN. Beside an H, those must also match the metals that hold the electrons in our DFT code. If that leaves no O or no metal, the most changed one is added, which is that within 4 Å whose 1s level the defect moves most, up or down. In, Ga and Zn count as bonded to O within 2.65, 2.35 and 2.5 Å, and to H within 2.45, 2.2 and 2.25, and H to O within 1.3.", "film's_making": "The film is modelled by 7 cubic, periodic and stoichiometric cells of 156 atoms, with no surface and no hydrogen of their own. A learned potential cooled each from a melt, at 10 K/ps from 1,900 to 700 K, at no pressure. 1 more of this film's cells was dropped for beginning to crystallise. r²SCAN relaxed the cells to zero pressure, though a cube keeps a shear stress of about 1 GPa, and aged them: it put a vacancy (neutral, and +2) or a proton at each O, or a hydride beside each metal atom, relaxed, undid that and relaxed again, and kept any form that was over 0.04 eV lower with no O–O or metal–metal bond. A wider search can still find lower ones. A sputtered or ALD film isn't made so, and its structure may differ.", "known_errors": "An initial-state shift can have the wrong sign beside a defect: in our first 450 or so defects, r²SCAN's hole added 0.4 to 1.0 eV at a hydroxyl, and took 0.3 to 1.0 eV from a metal with trapped electrons, 0.2 ± 0.1 from a hydride's metal and 0.1 ± 0.2 from an O beside a vacancy. Beside a charged defect that was alone, with no free carriers, the shifts would be roughly 0.2 eV higher for each positive charge and lower for each negative one, which can be 100% of them, and that isn't added. The few drawn atoms leave the zero of the shifts with a hole unsure by about 0.04 eV, or 8% of a shift of 0.5 eV. In five defects' cells, a cutoff of 600 eV or four k-points moved r²SCAN's shifts by at most 0.01 eV, or 2% of their mean size. Between gases, such shifts were within about 5% of those of PySCF with all electrons, though each metal had only two or three gases. No larger cell was tried, and no second code has repeated a film.", "lab_check": "Against hydroxyls' measured O 1s shifts in eight crystalline hydroxides and oxyhydroxides, r²SCAN's were 14% (0.16 eV) off on average, mostly too small, which passes our bar of 25%. LAK's and HSE06's were 12% off. In amorphous InGaZnO₄, ZnGa₂O₄ and ZnAl₂O₄, seven separations of O 1s from a metal's line, less the same in that metal's own oxide, were 92% (0.23 eV) off in r²SCAN, which misses that bar, though the sources themselves scatter by 0.1 to 0.3 eV. The shifts of metal–metal bonds in GaSe and InSe had the right sign and were 33% too small, but are too few for a test. No shift at a vacancy or a hydride was checked.", "series": "XPS shifts: added H atoms in amorphous In–Zn oxide (In:Zn = 1:2)", "cell": {"name": "cell 3, site 97", "atoms_with_no_defect": "In24 Zn48 O84", "side_Å": 12.44, "film's_density_g/cm³": 6.17}, "charge": "−1", "hydrogen_is": "a hydroxyl", "atoms_within_4_Å_of_the_defect_or_described_below,_by_their_numbers_in_this_cell,_xyz_in_Å": "H 156: 0.00 0.00 0.00; O 120: -0.76 0.56 -0.16; Zn 30: -0.20 1.82 -1.51; Zn 69: -2.14 -0.33 -1.30; O 142: -0.34 -2.04 -1.59; O 127: 1.62 0.98 -1.89; In 5: 0.77 -2.80 0.23; O 73: 1.40 -1.80 1.93; Zn 28: -2.28 -0.70 1.85; O 97: -0.81 0.24 2.92; In 17: 1.44 -1.11 -2.47; In 12: 1.26 0.08 2.88; O 78: 0.95 2.58 1.58; O 117: -2.74 -1.62 0.16; Zn 42: 2.41 2.06 0.51; O 149: 2.85 0.44 1.48; O 139: 2.38 -2.16 -0.88; Zn 40: 3.35 -1.22 0.55; O 119: -3.20 1.02 1.42; O 111: -2.90 1.55 -1.71; In 21: -1.77 2.07 2.74; O 74: -0.22 3.71 -1.29; O 107: -0.74 1.76 -3.44; In 13: -1.78 -3.51 0.53", "about_this_form": ["In r²SCAN this form's highest filled level lies over the conduction edge or within 0.3 eV of it, so in a larger cell the band may take its electrons.", "Its H is bonded as at charge +1, and metals nearby trap the two further electrons. Except in Ga-rich films with no In, such forms nearly always lie over their site's form at +1 in HSE06, even with the Fermi level at the conduction edge.", "The film doesn't go back once this defect is undone, so its changes include a lasting rearrangement."], "atoms": [{"line": "O 1s of atom 120", "is": "a hydroxyl's O", "neighbours_(and_how_many_O_each_metal_has)": "Zn at 1.93 Å (4 O), Zn at 2.00 Å (5 O); H at 0.962 Å", "from_the_defect_Å": 0.96, "in_the_perfect_film": "Zn at 1.97 Å (4 O), Zn at 2.02 Å (4 O), Zn at 2.12 Å (5 O), In at 2.44 Å (6 O)", "moved_from_there_Å": 0.97, "initial-state_shift_in_r²SCAN_eV": 0.44, "of_which_the_change_from_the_perfect_film_eV": 0.57, "shift_with_the_hole_eV": {"r²SCAN": 1.38, "LAK": 1.55, "HSE06": 1.37}}, {"line": "In 3d of atom 13", "is": "a metal with a share of the trapped electrons", "neighbours": "O at 2.08, 2.09 and 2.15 Å; nearest metal In at 2.66 Å", "from_the_defect_Å": 3.97, "in_the_perfect_film": "O at 2.09, 2.09, 2.09, 2.13 and 2.13 Å; nearest metal Zn at 2.96 Å", "moved_from_there_Å": 0.42, "s_electrons_gained_in_r²SCAN": 0.14, "initial-state_shift_in_r²SCAN_eV": 0.37, "of_which_the_change_from_the_perfect_film_eV": 0.63, "shift_with_the_hole_eV": {"r²SCAN": -0.14, "LAK": -0.18, "HSE06": -0.14}}, {"line": "In 3d of atom 5", "is": "a metal with a share of the trapped electrons", "neighbours": "O at 2.06, 2.07, 2.23 and 2.27 Å; nearest metal In at 2.66 Å", "from_the_defect_Å": 2.91, "in_the_perfect_film": "O at 2.07, 2.08, 2.10, 2.17 and 2.19 Å; nearest metal Zn at 3.03 Å", "moved_from_there_Å": 0.28, "s_electrons_gained_in_r²SCAN": 0.1, "initial-state_shift_in_r²SCAN_eV": 0.06, "of_which_the_change_from_the_perfect_film_eV": 0.2, "shift_with_the_hole_eV": {"r²SCAN": -0.39, "LAK": -0.47, "HSE06": -0.41}}], "other_atoms_within_4_Å": {"columns": "the atom (and its neighbours), its distance from the defect in Å, its initial-state shift in r²SCAN, and the change in that from the perfect film, in eV", "rows": ["Zn 30 (4 O) 2.38 -0.18 -0.22", "Zn 69 (5 O, was 4 O) 2.52 0.04 0.16", "O 142 (In3Zn, was In3) 2.61 -0.40 0.08", "O 127 (In2Zn2, was In2Zn3) 2.68 -0.13 -0.05", "O 73 (In2Zn2, was In2Zn3) 2.99 -0.47 -0.01", "Zn 28 (4 O, was 5 O) 3.02 0.22 0.05", "O 97 (In2Zn2) 3.05 0.07 -0.38", "In 17 (6 O) 3.06 -0.42 -0.56", "In 12 (5 O) 3.14 0.12 -0.11", "O 78 (In2Zn, was In3Zn) 3.18 -0.20 -0.04", "O 117 (InZn3) 3.19 0.26 0.52", "Zn 42 (3 O, was 4 O) 3.21 0.49 0.30", "O 149 (InZn3) 3.24 -0.05 -0.11", "O 139 (In2Zn) 3.33 -0.44 -0.27", "Zn 40 (5 O) 3.60 -0.55 -0.02", "O 119 (In2Zn2) 3.65 -0.43 -0.40", "O 111 (In2Zn2) 3.71 -0.23 -0.23", "In 21 (5 O, was 6 O) 3.86 -0.26 -0.13", "O 74 (InZn2) 3.93 -0.32 -0.01", "O 107 (In2Zn2) 3.94 -0.26 0.05"]}, "initial-state_shifts_in_r²SCAN_of_the_cell's_83_O_other_than_a_hydroxyl's": {"mean_change_from_the_perfect_film_of_the_12_within_4_Å_eV": -0.07, "greatest_eV": {"here": 0.74, "at_the_same_sites_in_the_perfect_film": 0.62}, "number_over_+0.8_eV": {"here": 0, "at_the_same_sites_in_the_perfect_film": 0}}, "rough_addition_to_the_shifts_beside_the_defect_if_it_were_alone,_with_no_background_or_free_carriers,_as_a_point_charge_in_the_film's_calculated_static_permittivity_eV": -0.2, "mean_seconds_for_one_hole_on_16_vCPUs,_with_the_last_two_starting_from_r²SCAN's_orbitals": {"the start in PBEsol": 225, "r²SCAN": 409, "LAK": 412, "HSE06": 2180}, "run_times": ["r²SCAN ground state, with core levels and field gradients, in VASP, 2 runs (156 to 157 atoms): 446 to 632 s each on 16 vCPUs (AMD EPYC, Intel Xeon).", "single points with a core hole in r²SCAN, then LAK, then HSE06, in VASP, 3 runs (157 atoms): 3,013 to 3,587 s each on 16 vCPUs (AMD EPYC).", "LAK ground state, with core levels and field gradients, in VASP (157 atoms): 754 s on 16 vCPUs (Intel Xeon).", "HSE06 ground state, with core levels and field gradients, in VASP (157 atoms): 2,163 s on 16 vCPUs (Intel Xeon)."]}